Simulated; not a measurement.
{"material": "amorphous Ti₇₆La₂₄ oxide", "family": "optical oxide films and glasses", "design": {"base": "Ti", "second": "La", "second_percent": 24, "third": null, "third_percent": 0, "fourth": null, "fourth_percent": 0}, "nominal_atomic_percent": {"La": 8.33, "O": 65.28, "Ti": 26.39}, "method": "One cell of this glass, which learned potentials quenched from the melt and DFT then relaxed. One cell's values scatter about the glass's. Springs kept the hot anions from pairing. So fast a quench leaves more disorder than a real glass has, and the composition may really crystallise or unmix. VASP then calculated the cells in r²SCAN+rVV10 at one k-point, without spin. A cell counts as relaxed if no force is over 0.15 eV/Å. A learned potential proposes how the ions follow a strain or a field, and directions in which it slides are pinned. That can leave one cell's modulus a fifth too high. The moduli are Voigt's averages, an upper bound. Neighbours are counted within 1.32 times the cation's usual distance to its three nearest anions, and their means are over the cations. The mean bond length averages each kind of bond's median. The formation energy is from the elements' crystals and molecules, whose runs had their own cutoff and k-meshes, with no correction. The electrons' responses are plain r²SCAN's. The spectrum is of independent electrons on a finer mesh, with the empty bands raised by HSE06's shift. Tauc's line is fitted where α is 30,000 to 200,000 per cm, and no gap is given where it ends well below the cells' lowest transitions. The index is at 633 nm, from ε∞ in a finite field, with that spectrum's dispersion.", "check_against_measurements": {"summary": "Against measurements on dense films and bulk glasses of oxides and oxynitrides, this method's mean error, and its root-mean-square error in a change, were: density 1% low and 5% (45 cases); Young's modulus 18% low and 21% (29 cases); index 1% high and 3% (34 cases); dielectric constant κ 3% low and 37% (76 cases); Tauc gap 13% low and 23% (31 cases, and 1 with no value). Over amorphous materials of all sorts, they were 1% high and 2% for 50 bond lengths, and 1% high and 13% for 53 coordination numbers. No formation energy or thermal conductivity was compared.", "properties": {"density": {"bar": "met", "least_change_taken_as_resolved": "12%"}, "Young's modulus": {"bar": "missed, with an error in a change of 21% (23% among films), against a bar of 11% and 64% for predicting no change", "least_change_taken_as_resolved": "26%"}, "refractive index": {"bar": "missed, with an error in a change of 4.1% among films, against a bar of 3.5% and 19% for predicting no change", "least_change_taken_as_resolved": "7%"}, "dielectric constant κ": {"bar": "missed, with an error in a change of 37% (45% among films), against a bar of 15% and 90% for predicting no change", "least_change_taken_as_resolved": "57%"}, "Tauc gap": {"bar": "missed, with an error in a change of 23%, against a bar of 9% and 39% for predicting no change", "least_change_taken_as_resolved": "26%"}, "mean bond length": {"bar": "missed, with an error in a change of 2.7% among films, against a bar of 2% and 22% for predicting no change", "least_change_taken_as_resolved": "4%"}, "mean coordination number": {"bar": "missed, with an error in a change of 13% (15% among films), against a bar of 10% and 69% for predicting no change", "least_change_taken_as_resolved": "17%"}}}, "atoms_in_the_cell": {"La": 8, "O": 64, "Ti": 26}, "density_g_per_cm3": 4.67, "youngs_modulus_gpa": 113.498, "mean_coordination": 6.118, "mean_bond_length_angstrom": 2.118, "formation_energy_ev_per_atom": -3.482, "bulk_modulus_gpa": 105.568, "shear_modulus_gpa": 42.965, "failures": [], "structure_from_the_learned_potential": {"cubic_cell_side_angstrom": 10.62, "positions_angstrom": {"La": [[5.956, 0.968, 3.378], [2.664, 3.537, 7.54], [3.012, 6.574, 10.337], [2.964, 10.477, 9.215], [8.537, 9.445, 0.814], [2.977, 5.808, 3.807], [2.464, 2.897, 1.095], [6.738, 7.217, 3.566]], "O": [[5.29, 6.241, 9.835], [6.251, 1.499, 8.258], [1.668, 1.856, 5.9], [10.542, 9.647, 2.389], [7.536, 7.882, 5.667], [0.531, 6.184, 3.497], [0.492, 4.234, 5.384], [8.231, 2.801, 8.989], [9.168, 7.39, 2.277], [5.298, 5.203, 3.747], [7.494, 5.407, 8.533], [9.292, 0.85, 10.045], [10.334, 10.408, 5.391], [9.767, 2.227, 4.284], [7.624, 10.554, 6.739], [6.819, 3.275, 3.627], [3.659, 10.283, 2.818], [8.246, 10.022, 4.048], [4.169, 1.903, 10.201], [4.645, 8.879, 10.441], [3.918, 7.581, 5.36], [7.318, 9.991, 9.388], [8.993, 3.701, 2.175], [2.062, 4.386, 9.807], [6.254, 9.43, 2.128], [6.156, 4.08, 0.238], [6.193, 7.483, 7.813], [0.656, 5.427, 1.156], [6.931, 5.778, 1.794], [3.802, 5.008, 1.53], [10.485, 2.988, 0.16], [2.502, 8.663, 1.067], [8.836, 1.028, 2.121], [3.722, 1.33, 7.391], [5.009, 3.841, 8.416], [0.691, 9.946, 8.083], [9.223, 5.757, 6.736], [0.482, 6.418, 9.078], [9.12, 8.29, 7.728], [2.483, 9.463, 6.234], [4.485, 7.504, 2.638], [1.103, 1.038, 3.284], [2.023, 3.624, 3.276], [6.96, 1.74, 0.505], [2.27, 8.16, 8.626], [4.975, 9.768, 8.019], [10.392, 3.917, 8.29], [3.756, 4.192, 5.537], [9.971, 7.903, 5.011], [10.436, 8.697, 10.353], [5.602, 2.1, 5.543], [1.9, 0.607, 0.687], [8.821, 5.423, 4.068], [4.96, 10.229, 5.131], [1.404, 1.708, 8.584], [8.112, 3.444, 6.035], [1.872, 8.574, 3.675], [1.419, 6.623, 6.168], [7.312, 7.682, 10.387], [6.175, 5.333, 6.302], [4.687, 2.642, 2.288], [9.675, 1.349, 7.454], [9.007, 5.4, 0.146], [3.61, 6.081, 7.779]], "Ti": [[5.205, 0.682, 6.77], [0.604, 0.569, 6.82], [0.176, 8.246, 8.766], [9.596, 5.54, 1.973], [10.454, 5.892, 5.348], [1.836, 10.045, 2.018], [4.519, 8.978, 1.705], [7.912, 7.021, 7.263], [7.948, 0.813, 8.403], [3.403, 9.242, 4.734], [9.935, 0.481, 3.571], [5.421, 4.279, 2.018], [1.042, 2.666, 4.397], [8.584, 4.077, 7.643], [7.099, 5.889, 10.586], [5.989, 8.73, 9.171], [5.393, 5.586, 8.049], [8.659, 2.273, 0.819], [8.629, 9.426, 5.707], [5.518, 3.991, 5.24], [2.746, 7.548, 6.902], [0.082, 7.982, 3.413], [5.723, 2.58, 9.784], [10.368, 2.148, 9.126], [8.488, 3.633, 4.153], [0.21, 4.922, 10.007]]}}, "structure_relaxed_by_dft": {"cubic_cell_side_angstrom": 10.632, "positions_angstrom": {"La": [[5.938, 0.972, 3.383], [2.68, 3.531, 7.569], [3.025, 6.593, 10.353], [2.971, 10.473, 9.237], [8.55, 9.465, 0.821], [2.972, 5.804, 3.81], [2.46, 2.914, 1.09], [6.743, 7.214, 3.583]], "O": [[5.306, 6.256, 9.836], [6.249, 1.486, 8.278], [1.655, 1.879, 5.926], [10.556, 9.656, 2.396], [7.552, 7.895, 5.676], [0.519, 6.185, 3.485], [0.451, 4.229, 5.36], [8.222, 2.808, 8.992], [9.173, 7.402, 2.277], [5.306, 5.198, 3.747], [7.507, 5.417, 8.543], [9.283, 0.866, 10.058], [10.328, 10.426, 5.418], [9.783, 2.222, 4.266], [7.633, 10.565, 6.758], [6.841, 3.267, 3.638], [3.68, 10.294, 2.813], [8.249, 10.055, 4.052], [4.16, 1.925, 10.189], [4.647, 8.87, 10.46], [3.942, 7.547, 5.379], [7.314, 9.997, 9.406], [9.024, 3.721, 2.191], [2.056, 4.407, 9.819], [6.27, 9.435, 2.136], [6.171, 4.094, 0.23], [6.211, 7.486, 7.817], [0.658, 5.471, 1.139], [6.942, 5.788, 1.792], [3.809, 5.044, 1.527], [10.483, 3.008, 0.159], [2.5, 8.677, 1.07], [8.862, 1.032, 2.114], [3.722, 1.312, 7.392], [5.031, 3.843, 8.422], [0.726, 9.956, 8.072], [9.226, 5.768, 6.744], [0.438, 6.433, 9.058], [9.139, 8.317, 7.719], [2.504, 9.423, 6.227], [4.476, 7.538, 2.699], [1.115, 1.012, 3.325], [2.009, 3.625, 3.267], [6.967, 1.753, 0.509], [2.268, 8.153, 8.629], [4.989, 9.767, 8.038], [10.393, 3.919, 8.304], [3.744, 4.183, 5.533], [9.983, 7.911, 5.008], [10.443, 8.726, 10.344], [5.621, 2.097, 5.563], [1.915, 0.617, 0.7], [8.812, 5.446, 4.085], [4.966, 10.224, 5.147], [1.395, 1.707, 8.61], [8.145, 3.443, 6.042], [1.881, 8.57, 3.685], [1.43, 6.607, 6.149], [7.333, 7.684, 10.39], [6.172, 5.322, 6.304], [4.691, 2.667, 2.28], [9.68, 1.344, 7.483], [9.019, 5.394, 0.145], [3.619, 6.066, 7.786]], "Ti": [[5.215, 0.666, 6.783], [0.6, 0.59, 6.837], [0.182, 8.268, 8.758], [9.614, 5.563, 1.982], [10.447, 5.895, 5.343], [1.841, 10.066, 2.027], [4.536, 8.99, 1.718], [7.935, 7.039, 7.27], [7.953, 0.815, 8.431], [3.436, 9.203, 4.735], [9.932, 0.475, 3.582], [5.421, 4.301, 2.005], [1.046, 2.656, 4.395], [8.591, 4.088, 7.651], [7.129, 5.887, 10.59], [5.996, 8.718, 9.192], [5.4, 5.602, 8.052], [8.661, 2.287, 0.824], [8.634, 9.45, 5.716], [5.509, 3.989, 5.24], [2.746, 7.537, 6.904], [0.094, 7.991, 3.415], [5.723, 2.598, 9.777], [10.373, 2.16, 9.143], [8.505, 3.641, 4.161], [0.206, 4.948, 10.012]]}}, "run_times": ["melt and quench on the learned potential PET-MAD-S 1.6 (with VASP's single points, to correct its pressure), 6 runs (98 atoms): 7,545 to 11,417 s each on 4 vCPUs (AMD EPYC).", "r²SCAN+rVV10 relaxation in VASP, 6 runs (98 atoms): 342 to 1,511 s each on 16 vCPUs (AMD EPYC, Intel Xeon).", "r²SCAN response to a field in VASP, 4 runs (98 atoms): 1,563 to 3,011 s each on 16 vCPUs (AMD EPYC, Intel Xeon).", "r²SCAN+rVV10 force constants in VASP, 4 runs (98 atoms): 819 to 1,510 s each on 16 vCPUs (AMD EPYC, Intel Xeon).", "r²SCAN+rVV10 elastic constants in VASP, 5 runs (98 atoms): 1,342 to 3,623 s each on 16 vCPUs (AMD EPYC, Intel Xeon).", "HSE06 levels in VASP, 4 runs (98 atoms): 226 to 562 s each on 16 vCPUs (AMD EPYC, Intel Xeon).", "r²SCAN optical spectrum in VASP, 4 runs (98 atoms): 902 to 1,670 s each on 16 vCPUs (AMD EPYC).", "r²SCAN+rVV10 elastic constants in VASP, with no result: 3,242 s on 16 vCPUs (AMD EPYC)."]}